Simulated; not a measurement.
{"fragment": "BC", "formula": "BC", "face": "Ru(10-15)", "about": "Part of a survey of atoms and small clusters of C, B, Si and P, some with N or O, which a precursor or co-reactant might leave in the thermal atomic layer deposition of Ru on itself. The slab was cut from the crystal at rev-vdW-DF2's lattice (a = 2.711, c = 4.276 Å), and is 7.2 Å thick, with its lowest 50% of atoms held. It has narrow (0001) terraces, between steps of both close-packed sorts. In rev-vdW-DF2's tests of this slab with Cl, CO and an adatom, a finer k-mesh than the energies' moved an energy of adsorption by up to 0.01 eV (0.6%), a wider cell (where the site was the same) by 0.01 eV (0.6%), and more held layers by 0.13 eV (7.0%), where the percentages are of those energies' mean size.", "method": "Plane-wave PAW DFT. rev-vdW-DF2 made the structures and vibrations, from starts that learned potentials proposed, and r²SCAN+rVV10, optB88-vdW and RPBE are single points on those structures. optB88-vdW is close kin to rev-vdW-DF2, so their agreement shows little, and RPBE has no dispersion, so it binds large fragments too weakly. A star marks what is adsorbed. Each fragment is alone in its cell on a clean face, where a film that grows is crowded and rough. Energies are electronic, with no zero-point energy unless they say so. The slab is Ru80, with its lowest 40 atoms held, in a cell of 1.35 nm² by 20 Å, with a dipole correction. Its k-mesh is 2×2 shifted for structures and 3×3 for energies, which are extrapolated from a Gaussian smearing of 0.2 eV. Each energy had a search for lower electronic states. rev-vdW-DF2's also tested for a magnet, and the other methods have spin only where it found one. Free molecules and solids were relaxed in rev-vdW-DF2 too, in cells and meshes of their own, and each method has one cutoff for them and the slab. Atoms count as bonded within 1.22 times the sum of their covalent radii plus 0.1 Å, and hollows of different stacking aren't told apart. Wavenumbers are with the slab held still, so by the reduced mass the stretch of a bond to one of its atoms is too low, by up to about half where that atom is much the lighter.", "search": "The learned potential PET-MAD relaxed 40 starts, which were made by docking it at random sites. It then tried 16 changes to the lowest. Another learned potential relaxed 48 more starts. DFT relaxed 2 of the proposed structures.", "known_errors": ["Against 9 binding energies of H, O and small molecules on Ru, Rh and Ir, derived from measurements, the mean absolute error was 0.33 eV (29% of the mean size) in rev-vdW-DF2, 0.49 (43%) in r²SCAN+rVV10, 0.33 (29%) in optB88-vdW and 0.29 (25%) in RPBE. In rev-vdW-DF2, all of them were too strong. RPBE's error is mostly that of NH₃ and two alkanes, which it binds too weakly or not at all. In rev-vdW-DF2, 7 differences between them of over 0.2 eV (0.61 on average) were 25% off, and 100% had the right sign. So rev-vdW-DF2 missed our pass mark (0.2 eV and 25%, with differences under 50% off and 85% right in sign). Trends between faces are barely tested. No measured case had a halogen, a precursor or a large ligand, or was on Mo or a compound.", "No measured case had B, Si, P, a bare cluster or a C–C scission, and the error in an energy of formation grows with each atom.", "A random 75 early fragments were searched again, about three times as hard and from another seed. In rev-vdW-DF2 that found a state over 0.1 eV lower (3% of a mean formation energy) in 6 of them, by at most 0.8 eV. The larger ones among them had had about 50 to 65 starts on PET-MAD, where later ones have 112."], "first_starts_that_became_something_else_on_PET-MAD": {"B* + C*": 1}, "formation_energy_eV": {"reaction": "BH3(g) + CH4(g) → BC* + 3.5 H2(g)", "rev-vdW-DF2": -0.71, "r²SCAN+rVV10": -0.75, "optB88-vdW": -0.47, "RPBE": -0.03, "range": "0.72 eV, 147% of their mean size (0.28 eV without RPBE)", "signs": "too near zero to tell"}, "in_rev-vdW-DF2": {"bonded": "B to 4 Ru; C to 3 Ru", "bonds_to_the_slab_Å": {"B1–Ru(s)": [2.1, 2.1, 2.43, 2.43], "C2–Ru(s)": [1.9, 2.13, 2.13]}, "own_bonds_Å": {"B1–C2": 1.47}, "bader_charge_e": -0.6, "bader_charges_e": {"B1": 0.69, "C2": -1.29}, "work_function_eV": {"clean": 4.87, "with_it": 4.98}, "d_band_centre_of_the_bonded_atoms_when_clean_eV": -1.45, "largest_move_of_a_slab_atom_Å": 0.17, "wavenumbers_cm-1": "276 313 338 372 593 1210", "poses_and_their_eV_above_it_on_the_structures_mesh": [["B to 4 Ru; C to 3 Ru", 0.0], ["B to 3 Ru; C to 4 Ru", 0.12]], "structure_Å": "B1 0.00 0.00 0.34; C2 -1.43 -0.15 0.02; Ru(s) -0.97 1.31 -1.47; Ru(s) -0.67 -1.47 -1.47; Ru(s) 1.38 1.53 -0.10; Ru(s) 1.67 -1.18 -0.10; Ru(s) -3.19 -0.34 -0.65"}, "run_times": ["a search for a fragment's poses with the learned potential PET-MAD (82 atoms): 170 s on 16 vCPUs (AMD EPYC).", "relaxations with a learned potential, and not DFT (82 atoms): 8 s on one shared H100.", "rev-vdW-DF2 relaxation of a slab, 3 runs (80 to 82 atoms): 45 to 259 s each on 16 vCPUs (AMD EPYC, Intel Xeon).", "rev-vdW-DF2 single point on a slab, with a search for lower electronic states, 3 runs (80 to 82 atoms): 34 to 637 s each on 16 vCPUs (AMD EPYC, Intel Xeon).", "r²SCAN+rVV10 single point on a slab, with a search for lower electronic states, 2 runs (80 to 82 atoms): 133 to 181 s each on 16 vCPUs (AMD EPYC).", "optB88-vdW single point on a slab, with a search for lower electronic states, 2 runs (80 to 82 atoms): 45 to 290 s each on 16 vCPUs (AMD EPYC, Intel Xeon).", "RPBE single point on a slab, with a search for lower electronic states, 2 runs (80 to 82 atoms): 31 to 123 s each on 16 vCPUs (AMD EPYC, Intel Xeon).", "rev-vdW-DF2 force constants of an adsorbate by finite differences in the DFT code (82 atoms): 441 s on 16 vCPUs (Intel Xeon)."]}